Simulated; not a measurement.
{"formula": "La11Cu4Zn9", "space_group": "Cmmm", "property": "relaxed structure and formation energy", "method": {"name": "r²SCAN", "program": "dft", "known_error": "On alloys and other crystals with few anions or none in our tests, it missed measured formation enthalpies by 0.05 eV per atom and volumes by 1.5% on average. Its competing phases and elements may have used any of our builds. Put on one zero, their energies agreed within 0.13 meV per atom in nine of ten, but about one magnetic run in fifty ended in another state."}, "notes": ["A learned potential took the relaxation's first steps, and DFT finished it. No distortion of lower symmetry was looked for, except any that an order of spins or orbitals brings, so the crystal may be unstable against one.", "The hull is built from a list of measured and predicted phases of these elements, in the same method. Most of those were relaxed by a learned potential and then loosely by DFT, which in a few left the potential's cell as it was.", "In our tests the cohesive energies of 22 transition metals missed by 0.4 eV per atom on average, and a compound carries its elements' errors in proportion.", "The states at the Fermi level are averaged over about 0.1 eV.", "A label such as La1 counts that element's sites, in the structure's order.", "The formation energy is relative to double hcp La, fcc Cu and hcp Zn.", "Our list of phases has no other structure of this formula, so none was compared."], "structure": {"cell": {"a": 14.328, "b": 21.738, "c": 3.765}, "sites": [["La", "2a", 0, 0, 0], ["La", "4g", 0.2998, 0, 0], ["La", "4i", 0, 0.1686, 0], ["La", "4i", 0, 0.3737, 0], ["La", "8p", 0.2304, 0.1776, 0], ["Cu", "8q", 0.1572, 0.3972, 0.5], ["Zn", "2c", 0.5, 0, 0.5], ["Zn", "8q", 0.0991, 0.2714, 0.5], ["Zn", "8q", 0.1477, 0.0701, 0.5]], "relaxed_in": "r²SCAN", "before_relaxation": {"source": "a calculated one from the Alexandria database", "space_group": "Cmmm", "cell": {"a": 14.434, "b": 21.872, "c": 3.776}, "sites": [["La", "2a", 0, 0, 0], ["La", "4g", 0.2952, 0, 0], ["La", "4i", 0, 0.1703, 0], ["La", "4i", 0, 0.372, 0], ["La", "8p", 0.2334, 0.1768, 0], ["Cu", "8q", 0.1552, 0.3988, 0.5], ["Zn", "2c", 0.5, 0, 0.5], ["Zn", "8q", 0.1006, 0.2704, 0.5], ["Zn", "8q", 0.1449, 0.0717, 0.5]]}}, "values": {"formation_energy_eV_per_atom": -0.267, "energy_above_hull_meV_per_atom": 28, "cohesive_energy_eV_per_atom": 3.27, "band_gap_eV": 0.0, "states_at_fermi_level_per_eV_per_atom": 0.82, "unenhanced_sommerfeld_coefficient_mJ_per_K2_per_mol_of_atoms": 1.93, "density_g_per_cm3": 6.71, "volume_Å3_per_atom": 24.43, "magnetic_order": "none", "dimensions_of_bonding": 3, "is_polar": false, "nearest_neighbours_Å": {"Zn–Zn": 2.84, "Cu–Zn": 2.86, "La–Cu": 2.96, "La–Zn": 3.22}, "neighbours": {"La1": "8 Zn at 3.22 Å and 4 La (2 at 3.67 and 2 at 3.76 Å)", "La2 and La4": "4 Cu at 2.98 to 2.99 Å, 6 Zn at 3.24 to 3.43 Å and 6 La at 3.76 to 4.02 Å", "La3": "8 Zn (4 at 3.25 and 4 at 3.55 Å) and 5 La (2 at 3.31, 1 at 3.67 and 2 at 3.76 Å)", "La5": "2 Cu at 2.96 Å, 4 La (1 at 3.20, 1 at 3.31 and 2 at 3.76 Å) and 6 Zn (2 at 3.22, 2 at 3.28 and 2 at 3.35 Å)", "Cu": "3 Zn (1 at 2.86, 1 at 2.88 and 1 at 3.17 Å) and 6 La (2 at 2.96, 2 at 2.98 and 2 at 2.99 Å)", "Zn1": "4 Cu at 3.17 Å and 8 La (4 at 3.33 and 4 at 3.43 Å)", "Zn2 and Zn3": "1 Zn at 2.84 to 3.05 Å, 1 Cu at 2.86 to 2.88 Å and 8 La at 3.22 to 3.55 Å"}, "shortest_distances_of_other_pairs_Å": {"Cu–Cu": 3.76}, "lowest_mixture_of_other_formulas": [{"formula": "LaZn", "space_group": "Pm-3m", "share_of_atoms": 0.75, "formation_energy_eV_per_atom": -0.329, "structure_is_from": "the Materials Project"}, {"formula": "LaCu2", "space_group": "P6/mmm", "share_of_atoms": 0.25, "formation_energy_eV_per_atom": -0.195, "structure_is_from": "the Materials Project"}], "energy_above_that_mixture_meV_per_atom": 28}, "notes_on_the_results": {"notes": ["The relaxed crystal is itself among the listed phases, one from Alexandria.", "No lower state came from starting with parallel or opposed spins."]}, "run_times": {"relaxation_and_ground_state": ["The learned potential PET-MAD, first guess at the structure, which DFT may not use (24 atoms): 13 s on 4 vCPUs (AMD EPYC).", "r²SCAN single point (24 atoms, 24 k-points, spin-polarised): 76 s on 4 vCPUs (AMD EPYC).", "r²SCAN single point, 20 runs: from 10 s (24 atoms, 99 k-points, light settings) to 2.0 min (48 atoms, 56 k-points, spin-polarised, light settings) on 16 vCPUs, summing to 14 min.", "r²SCAN relaxation (24 atoms, 90 k-points, 6 steps): 39 s on 16 vCPUs (AMD EPYC).", "r²SCAN single point with band energies (24 atoms, 99 k-points, bands at 100 k-points): 50 s on 16 vCPUs (AMD EPYC).", "Together these used 4.2 vCPU-hours."]}}